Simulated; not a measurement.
{"formula": "V4Ru4Rh5", "space_group": "I4/m", "property": "orbital make-up of the electronic states", "method": {"name": "r²SCAN, with Löwdin's projections of the states", "program": "our DFT code", "known_error": "In our tests on 61 crystals, our DFT code and VASP agreed within 0.05 eV on a centre and 1 point on a share nine times in ten, but another choice of orbitals often changes a share by 10 to 60% of itself, and typically moves a centre by 0.1 eV, or by 0.3 for an early metal's d and 0.7 for a metal's p."}, "notes": ["Our DFT code projects the states on free atoms' orbitals, made orthogonal by Löwdin's method, and our own script averages over energy, so counts and shares are approximate.", "A shell's centre is the mean energy of the middle 80% of its filled states, over all its element's atoms, and its marks are the means around their 10% and 90% points. Its count includes its share of the bonds, so a formally empty shell has one too.", "Energies are from the Fermi level, and states are counted down to −12 eV, or −17 for V 3d. A shell may have gaps between its marks, so its centre is a mean and needn't be a level. Weight in a distant band can pull a mark far out, and the centre too.", "Densities of states are of both spins, and are converged to about 5%, except beside narrow peaks and in dips. Those at the Fermi level are averaged over about 0.1 eV, so beside a steep edge they take in its tail.", "The rest of the states lies in shells that aren't named, such as most elements' outer s, or in no orbital, as between the atoms. Most metals' empty p shells aren't projected on, so their neighbours' counts and shares take in part of that weight."], "values": {"filled_shells": {"V 3d": {"electrons_per_atom": 3.8, "centre_eV": -2.32, "lower_mark_eV": -5.0, "upper_mark_eV": -0.5}, "Ru 4d": {"electrons_per_atom": 7.2, "centre_eV": -2.99, "lower_mark_eV": -5.2, "upper_mark_eV": -0.8}, "Rh 4d": {"electrons_per_atom": 8.2, "centre_eV": -3.35, "lower_mark_eV": -5.4, "upper_mark_eV": -1.1}}, "states_at_the_fermi_level_per_eV_per_atom": 0.81, "mean_states_per_eV_per_atom_in_ranges_from_the_fermi_level": {"−1.5 to 0 eV": 1.04, "−0.3 to 0 eV": 0.77, "0 to 0.3 eV": 0.96, "0 to 1.5 eV": 1.25}, "shares_at_the_fermi_level_percent": {"Ru 4d": 35, "V 3d": 34, "Rh 4d": 23, "the rest": 9}, "states_at_the_fermi_level_per_eV_per_atom_of_its_element": {"V 3d": 0.88, "Ru 4d": 0.91, "Rh 4d": 0.48}}, "structure": {"cell": {"a": 9.61, "c": 3.797}, "sites": [["V", "8h", 0.1371, 0.2322, 0], ["Ru", "8h", 0.0875, 0.6117, 0], ["Rh", "2a", 0, 0, 0], ["Rh", "8h", 0.3085, 0.45, 0]], "relaxed_in": "r²SCAN", "starting_structure": "a calculated one from the Alexandria database"}, "ground_state": {"method": "r²SCAN", "program": "our DFT code", "energy_above_hull_meV_per_atom": 87, "magnetic_order": "none"}, "notes_on_the_results": {"notes": ["Within 1.5 eV of the Fermi level the density of states, per eV and atom and averaged over about 0.1 eV, is highest (1.66) at +1.25 eV. Within 1.5 eV of the Fermi level it is lowest (0.76) at −0.10 eV."]}, "run_times": {"this_property": ["Our DFT code, r²SCAN single point with density of states (13 atoms, 10×10×10 k-mesh, 19×19×19 k-mesh for the density of states): 3.6 min on 16 vCPUs (Intel Xeon)."]}}